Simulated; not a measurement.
{"material": "amorphous SiO₂/largely crystalline HfO₂ with an oxide layer of 50% Po and 50% Y, at 3.6×10¹⁴ cations/cm²", "family": "thinner and thicker dipole layers between amorphous silica and largely crystalline hafnia", "design": {"dopant": "Y", "codopant": "Po", "share": 50, "cations": 4}, "added_cations_1e14_per_cm2": {"Po": 1.81, "Y": 1.81}, "method": "Learned potentials made this structure. NEP89 quenched the two films, and PET-MAD relaxed them, and then, with every mass set to 25 u, melted the middle of the stack at 5000 K, held it at 3200 K for 4.5 ps, cooled it to 1400 K in 9 ps and then to 100 K, and relaxed it. r²SCAN at 500 eV (PAW, Γ point, dipole correction) then relaxed it for up to 12 steps, towards 0.12 eV/Å. Atoms tagged 0 stayed where the potentials put them, and those tagged 2 moved as one body. The undoped stacks' and crystalline oxides' values were calculated beforehand in the DFT code, with the same PAW files. A threshold shift is the vacuum step of a blank, which is the same stack with a layer of HfO₂, less this stack's. The blank's layer has as many cations as this one. What HSE06 adds to the blank is taken from a blank with eight. No cell was tested for whether bonds still join the silica to the hafnia.", "check_against_measurements": "At this dose the method failed its check. With La, Al and Y, mean shifts from the blank were 0.165 V off, where predicting no shift gives 0.166, though the three came out in the measured order. From the stack with no layer, which wasn't the check's zero, they were 0.05 V off. The measured values were interpolated or scaled from other doses, and the other elements and quantities are unchecked at this one. No measured shift was compared for Po. Measured with Y alone, in other stacks: −0.14 V for 0.1 nm of its oxide, and −0.22 V for 0.7 nm (Zheng et al., IEEE Transactions on Electron Devices, 2022).", "limits": "There is no silicon channel, gate metal or fixed charge, and the layer was put at the interface by hand. The potentials have no explicit long-range electrostatics. PET-MAD's energies favour large dipoles more than r²SCAN's do, so it probably exaggerates differences between layers. The slab's free faces can set its gap. The melt's height is fixed by an assumed volume for each oxide, which the added thickness mostly repeats.", "note": "This is one small glass. Its step scatters from glass to glass by 0.6 to 1.2 V, depending on the layer, so only the mean of many is a prediction. A state's shares are as the DFT code divides it among the atoms, and another division would give other shares.", "zero_of_the_shifts": "The blank only adds HfO₂ to HfO₂, which should shift nothing, yet its vacuum step lies 0.21 ± 0.05 V from that of the stack with no layer, for an unknown cause. So the zero of these shifts is unsure by about that much, and those from the blank were mostly more negative than the measured ones.", "threshold_shift_of_all_cells_V": {"mean": -0.517, "standard_error": 0.073, "cells": 127, "mean_from_the_stack_with_no_layer": -0.297}, "r2SCAN": {"vacuum_step_hafnia_less_silica_eV": -1.042, "slab_gap_eV": 3.482, "highest_filled_state_shares": {"Si": 0.0, "O": 0.95, "Hf": 0.04, "Y": 0.0, "Po": 0.0}, "lowest_empty_state_shares": {"Si": 0.02, "O": 0.49, "Hf": 0.03, "Y": 0.0, "Po": 0.46}, "threshold_shift_V": -0.56, "largest_force_left_eV_per_angstrom": 0.129, "dopants": {"Po": {"effective_coordination_number": 3.13, "oxygen_bond_angstrom": 2.018, "share_of_its_oxygens_on_Si": 0.5, "share_of_its_oxygens_on_Hf": 0.5}, "Y": {"effective_coordination_number": 4.98, "oxygen_bond_angstrom": 2.22, "share_of_its_oxygens_on_Si": 0.3, "share_of_its_oxygens_on_Hf": 0.8}}, "Si_O_Si_bridges": 44, "oxygens_on_one_Si": 8, "O_O_bonds": 0}, "structure_from_the_learned_potentials": {"cell_angstrom": [10.5, 10.5, 28.0], "elements": "Si Si O O Si O O Si O Si Si Si O O O O Si Si O O O O Si O O O O O Si O Si O O O O O Si O Si O Si O O O O O O O O O Si O Si Si Si Si O Si O O O O O Si Si O O O O O O Si O O O O O O Hf O O O O O Hf O O Hf O Hf O O Hf O O O Hf Hf O Hf Hf O O Hf O O O O Hf Hf O Hf Hf Hf O O O O Hf O O O O O O O Hf O Hf Hf O O Hf O O O O Hf Hf Hf O Hf O O O O Y O O Y O O Po Po O", "tags": "10011110111001011101001010100101101010011100011111101000111000010011101011221221211222222111112112122221121222212121111222111111212221212121112211111111111", "positions_angstrom": [[7.147, 0.679, 13.591], [10.06, 7.42, 6.248], [2.42, 7.739, 7.386], [3.746, 8.154, 9.694], [0.658, 0.855, 14.404], [0.635, 3.487, 9.394], [6.17, 5.714, 9.938], [6.4, 3.985, 6.794], [5.563, 10.469, 10.638], [2.249, 1.547, 11.905], [8.096, 2.335, 11.283], [7.18, 6.887, 5.941], [9.618, 8.591, 7.299], [3.825, 1.368, 12.18], [2.889, 2.609, 8.31], [0.683, 9.486, 9.812], [0.44, 3.61, 10.981], [7.34, 4.678, 9.538], [6.654, 5.325, 5.851], [0.205, 5.135, 11.511], [2.307, 5.9, 5.59], [6.117, 7.909, 5.211], [5.011, 5.231, 11.016], [0.992, 3.598, 6.784], [4.106, 4.277, 10.001], [8.722, 7.001, 5.382], [9.976, 7.402, 10.354], [6.251, 1.048, 8.358], [8.091, 9.01, 7.664], [7.339, 1.176, 15.096], [3.432, 8.661, 8.236], [2.095, 0.971, 10.422], [1.388, 0.698, 12.96], [0.709, 1.144, 8.231], [7.17, 3.358, 10.472], [4.889, 4.062, 7.363], [9.422, 6.104, 11.094], [2.571, 5.163, 8.065], [4.986, 8.916, 5.836], [1.852, 7.678, 11.426], [1.569, 0.15, 9.164], [10.414, 8.952, 12.425], [0.806, 8.001, 5.343], [0.138, 6.085, 7.008], [6.625, 2.439, 6.213], [5.679, 0.142, 13.308], [7.971, 0.95, 10.503], [8.566, 6.488, 12.396], [9.627, 2.769, 11.41], [8.761, 5.289, 9.894], [3.43, 7.874, 11.232], [2.778, 10.134, 8.229], [0.484, 8.444, 11.016], [1.266, 2.675, 8.119], [3.678, 4.028, 8.43], [6.469, 0.862, 6.733], [4.154, 6.505, 11.59], [4.723, 0.03, 12.024], [7.555, 2.115, 12.83], [7.447, 4.266, 7.993], [7.717, 10.283, 6.677], [4.834, 8.659, 7.442], [3.55, 8.438, 5.149], [6.814, 0.22, 9.647], [1.484, 5.181, 6.839], [7.299, 7.582, 7.427], [1.712, 3.084, 11.849], [7.624, 9.41, 9.153], [10.076, 2.033, 14.307], [5.354, 0.035, 5.808], [3.893, 9.145, 12.122], [2.321, 7.546, 5.771], [2.39, 9.484, 17.3], [5.262, 9.428, 16.865], [3.888, 4.323, 22.8], [6.334, 7.818, 22.848], [7.992, 0.851, 19.126], [6.653, 6.066, 21.036], [7.77, 0.818, 21.315], [10.342, 0.526, 18.196], [3.932, 6.062, 20.839], [9.302, 4.824, 14.489], [2.724, 7.718, 19.164], [9.187, 9.565, 20.839], [7.771, 4.317, 21.322], [9.141, 7.818, 22.796], [3.887, 0.818, 22.791], [2.522, 7.815, 21.317], [6.328, 0.813, 22.84], [1.898, 4.291, 17.382], [5.189, 0.69, 18.859], [6.904, 4.205, 15.271], [1.686, 1.0, 17.497], [8.047, 6.179, 17.177], [9.135, 0.82, 22.792], [7.976, 9.342, 17.067], [1.574, 7.596, 17.371], [10.435, 6.065, 22.424], [10.4, 8.058, 18.359], [2.522, 4.317, 21.322], [5.187, 9.563, 22.419], [6.652, 2.568, 21.033], [1.407, 9.566, 21.037], [6.776, 4.437, 17.371], [8.478, 2.806, 16.946], [6.332, 4.313, 22.851], [1.736, 1.129, 15.529], [9.181, 2.571, 20.839], [5.184, 6.064, 22.427], [2.518, 0.818, 21.32], [3.932, 2.574, 20.841], [9.25, 6.23, 18.71], [7.773, 7.815, 21.321], [4.397, 2.584, 18.771], [1.403, 6.065, 21.03], [10.386, 9.995, 14.952], [5.806, 2.666, 17.289], [8.007, 7.812, 19.266], [9.33, 2.409, 18.711], [9.139, 4.323, 22.797], [3.935, 9.563, 20.835], [1.402, 2.566, 21.03], [3.077, 2.578, 17.266], [5.293, 7.83, 18.792], [2.882, 4.361, 19.194], [0.623, 2.855, 18.039], [8.48, 2.959, 14.982], [2.733, 0.804, 19.221], [10.434, 9.565, 22.426], [4.266, 6.097, 18.716], [1.084, 7.813, 22.847], [1.078, 0.818, 22.849], [5.184, 2.566, 22.426], [6.923, 7.619, 14.926], [1.082, 4.314, 22.847], [8.296, 4.294, 19.079], [3.891, 7.816, 22.79], [4.08, 9.489, 18.621], [10.433, 2.566, 22.424], [6.547, 7.795, 16.892], [1.558, 4.25, 15.373], [9.074, 9.52, 18.705], [6.658, 9.564, 21.028], [9.181, 6.068, 20.839], [0.482, 5.651, 17.924], [5.452, 4.42, 19.012], [6.966, 5.759, 13.789], [0.69, 7.173, 15.454], [8.145, 10.02, 13.109], [6.594, 0.656, 17.163], [5.517, 5.988, 16.988], [5.699, 4.732, 12.365], [0.685, 5.549, 14.187], [9.235, 8.6, 14.054], [2.927, 6.102, 17.127]]}, "structure_after_r2SCAN": {"cell_angstrom": [10.5, 10.5, 28.0], "elements": "Si Si O O Si O O Si O Si Si Si O O O O Si Si O O O O Si O O O O O Si O Si O O O O O Si O Si O Si O O O O O O O O O Si O Si Si Si Si O Si O O O O O Si Si O O O O O O Si O O O O O O Hf O O O O O Hf O O Hf O Hf O O Hf O O O Hf Hf O Hf Hf O O Hf O O O O Hf Hf O Hf Hf Hf O O O O Hf O O O O O O O Hf O Hf Hf O O Hf O O O O Hf Hf Hf O Hf O O O O Y O O Y O O Po Po O", "tags": "10011110111001011101001010100101101010011100011111101000111000010011101011221221211222222111112112122221121222212121111222111111212221212121112211111111111", "positions_angstrom": [[7.211, 0.538, 13.627], [10.06, 7.42, 6.248], [2.42, 7.739, 7.386], [3.734, 8.172, 9.702], [0.835, 0.628, 14.408], [0.676, 3.462, 9.424], [6.199, 5.672, 9.964], [6.4, 3.985, 6.794], [5.741, 10.506, 10.734], [2.299, 1.445, 11.903], [8.165, 2.269, 11.267], [7.18, 6.887, 5.941], [9.618, 8.591, 7.299], [3.888, 1.343, 12.049], [2.889, 2.609, 8.31], [0.664, 9.393, 9.659], [0.505, 3.556, 11.017], [7.362, 4.625, 9.567], [6.654, 5.325, 5.851], [0.316, 5.084, 11.533], [2.307, 5.9, 5.59], [6.117, 7.909, 5.211], [5.02, 5.216, 11.033], [0.992, 3.598, 6.784], [4.129, 4.256, 9.998], [8.722, 7.001, 5.382], [10.083, 7.277, 10.324], [6.251, 1.048, 8.358], [8.091, 9.01, 7.664], [7.62, 0.974, 15.109], [3.432, 8.661, 8.236], [2.005, 0.89, 10.439], [1.617, 0.488, 12.987], [0.709, 1.144, 8.231], [7.186, 3.305, 10.516], [4.889, 4.062, 7.363], [9.517, 6.017, 11.113], [2.571, 5.163, 8.065], [4.986, 8.916, 5.836], [1.865, 7.84, 11.516], [1.541, 0.115, 9.133], [10.217, 9.079, 12.199], [0.806, 8.001, 5.343], [0.138, 6.085, 7.008], [6.625, 2.439, 6.213], [5.656, 0.25, 13.422], [8.137, 0.963, 10.352], [8.675, 6.394, 12.434], [9.666, 2.772, 11.449], [8.795, 5.194, 9.951], [3.448, 7.887, 11.249], [2.778, 10.134, 8.229], [0.471, 8.449, 10.943], [1.266, 2.675, 8.119], [3.678, 4.028, 8.43], [6.469, 0.862, 6.733], [4.077, 6.453, 11.545], [4.82, 0.028, 12.064], [7.685, 1.91, 12.802], [7.447, 4.266, 7.993], [7.717, 10.283, 6.677], [4.834, 8.659, 7.442], [3.55, 8.438, 5.149], [6.887, 0.234, 9.633], [1.484, 5.181, 6.839], [7.299, 7.582, 7.427], [1.742, 2.979, 11.906], [7.622, 9.382, 9.15], [10.372, 1.899, 14.242], [5.354, 0.035, 5.808], [4.07, 9.097, 12.134], [2.321, 7.546, 5.771], [2.825, 9.149, 17.342], [5.721, 9.089, 16.957], [4.355, 3.977, 22.851], [6.8, 7.471, 22.899], [8.434, 0.52, 19.174], [7.12, 5.72, 21.086], [8.237, 0.472, 21.366], [10.775, 0.201, 18.251], [4.399, 5.716, 20.89], [9.607, 4.632, 14.513], [3.17, 7.371, 19.206], [9.654, 9.219, 20.89], [8.237, 3.971, 21.372], [9.608, 7.472, 22.847], [4.354, 0.472, 22.842], [2.988, 7.469, 21.368], [6.795, 0.467, 22.891], [2.316, 3.939, 17.418], [5.631, 0.361, 18.908], [7.216, 3.954, 15.312], [2.106, 0.652, 17.535], [8.508, 5.814, 17.236], [9.601, 0.474, 22.843], [8.433, 9.049, 17.124], [2.002, 7.242, 17.413], [10.902, 5.719, 22.476], [10.841, 7.718, 18.426], [2.988, 3.971, 21.373], [5.653, 9.217, 22.47], [7.119, 2.222, 21.084], [1.874, 9.22, 21.088], [7.191, 4.117, 17.456], [8.902, 2.521, 16.974], [6.799, 3.966, 22.902], [1.883, 0.792, 15.587], [9.647, 2.225, 20.89], [5.65, 5.718, 22.478], [2.985, 0.471, 21.371], [4.398, 2.227, 20.892], [9.707, 5.892, 18.767], [8.24, 7.469, 21.372], [4.81, 2.246, 18.811], [1.869, 5.719, 21.081], [10.422, 9.833, 14.835], [6.228, 2.346, 17.351], [8.421, 7.476, 19.274], [9.756, 2.082, 18.761], [9.606, 3.977, 22.848], [4.401, 9.217, 20.886], [1.868, 2.22, 21.081], [3.496, 2.219, 17.281], [5.733, 7.499, 18.882], [3.327, 4.006, 19.228], [1.057, 2.522, 18.136], [8.791, 2.739, 15.027], [3.178, 0.465, 19.264], [10.9, 9.219, 22.477], [4.688, 5.762, 18.768], [1.55, 7.467, 22.898], [1.544, 0.471, 22.9], [5.65, 2.22, 22.477], [7.35, 7.345, 15.057], [1.548, 3.967, 22.898], [8.732, 3.952, 19.142], [4.357, 7.47, 22.84], [4.512, 9.164, 18.675], [10.899, 2.22, 22.475], [7.032, 7.48, 17.092], [1.812, 3.919, 15.45], [9.53, 9.195, 18.76], [7.124, 9.218, 21.078], [9.647, 5.722, 20.89], [0.942, 5.325, 18.0], [5.889, 4.092, 19.079], [7.135, 5.545, 13.87], [1.093, 6.85, 15.535], [7.922, 9.676, 13.156], [7.032, 0.338, 17.217], [5.962, 5.689, 17.076], [5.713, 4.758, 12.4], [1.018, 5.264, 14.283], [9.293, 8.438, 13.918], [3.364, 5.744, 17.158]]}, "run_times": ["melt and quench of 2 cells with the learned potential PET-MAD, 64 runs (155 atoms): 2,011 to 4,575 s each on 4 vCPUs (AMD EPYC, Intel Xeon).", "r²SCAN relaxation, 128 runs (155 atoms): 317 to 1,698 s each on 16 vCPUs (AMD EPYC, Intel Xeon).", "HSE06 single point, 4 runs (155 atoms): 602 to 861 s each on 16 vCPUs (AMD EPYC)."]}